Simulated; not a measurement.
{"formula": "Ta2V0.917Ni0.083O6", "space_group": "P4_2/mnm", "property": "random alloy", "of": {"alloy": "Ta2V1-xNixO6", "x": 0.083}, "method": {"name": "r²SCAN+U (U = 1 eV on V and 2.4 eV on Ni) on a special quasirandom cell of 108 atoms, at 0 K and without the entropy of mixing; the gap is HSE06's without spin–orbit coupling, from that cell's highest filled level to its lowest empty one", "program": "The DFT code, and icet 4.0 for the arrangement", "known_error": "In our tests on 44 magnetic insulators of 3d metals, HSE06 missed the measured gap, mostly an edge of absorption, by 0.7 eV on average, and was usually too wide."}, "notes": ["The gap is that of one small arrangement, whose outermost levels may lie on a few atoms, so it can differ in a larger cell.", "In our tests two codes' mixing energies differed by up to 1.3 meV per atom, which here would be 0.15 eV in the interaction parameter.", "r²SCAN+U can choose the wrong magnetic order for an end member, or give one to a crystal that really has none.", "The cell holds a single Ni atom, so it shows an isolated impurity and no clusters.", "The distances are means over each shared site's 6 nearest atoms.", "The formation energy is relative to bcc Ta, V's fitted energy, Ni's fitted energy and O₂'s fitted energy."], "caution": "Some of these results are doubtful; see the notes after them.", "structure": {"cell": {"a": 4.774, "c": 9.143}, "sites": [["Ta", "4e", 0, 0, 0.3307], [{"V": 0.917, "Ni": 0.083}, "2a", 0, 0, 0], ["O", "4f", 0.3126, 0.3126, 0], ["O", "8j", 0.2953, 0.2953, 0.3236]], "relaxed_in": "r²SCAN+U", "starting_structure": "one between the relaxed Ta2VO6 and NiTa2O6, both begun in the structure of Ta2VO6, which is a measured one from the Crystallography Open Database"}, "values": {"band_gap_eV": 1.55, "mixing_energy_meV_per_atom": 0.2, "interaction_parameter_eV_per_shared_site": 0.022, "formation_energy_eV_per_atom": -3.012, "net_spin_moment_μB_per_atom": null, "mean_sizes_of_spin_moments_in_atomic_spheres_μB": {"V": 2.14, "Ni": 1.72}, "density_g_per_cm3": 8.12, "volume_Å3_per_atom": 11.58, "volume_above_vegards_law_percent": -0.1, "mean_nearest_neighbour_distances_Å": {"V–O": 2.12, "Ni–O": 2.1}}, "ground_state": {"method": "r²SCAN+U", "program": "dft", "energy_above_hull_meV_per_atom": 4}, "notes_on_the_results": {"notes": ["Among measured and predicted phases the hull is of Ta2VO6 (P4_2/mnm), Ta2O5 (C2/c), TaVO4 (I4_1md) and Ni, and lies 4 meV per atom below the end members in this structure, from which the mixing energy is taken.", "The cell's spins were started in the antiferromagnetic order that was found for Ta2VO6. No other start was tried, so a lower state may exist, and a real alloy's spins may be disordered. The mixing energy is taken from each end member's own lowest state, which for NiTa2O6 is antiferromagnetic.", "The cell's net moment of 0.01 μB per atom doesn't count as a value, since it depends on how this one arrangement shares the atoms between the two directions of spin.", "The structure is the supercell's average, in Ta2VO6's symmetry, and the atoms lie up to 0.02 Å from its sites. A learned potential took the relaxation's first steps, and DFT finished it.", "The lowest calculated mixture of competing phases rests on the fitted energy of Ni, with which that metal's compounds are usually off by 0.1 eV for each of its atoms, and seldom by over 0.3. Alloys and other metal-rich compounds of Ni are left out in r²SCAN+U, and one of them might lower the mixture."]}, "run_times": {"this_property": ["r²SCAN+U single point, 7 runs (18 atoms): from 8 s (100 k-points, light settings) to 17 s (192 k-points, spin-polarised) on 4 vCPUs (AMD EPYC), summing to 82 s.", "r²SCAN+U single point, 6 runs (spin-polarised): from 8 s (18 atoms, 256 k-points) to 27 s (36 atoms, 64 k-points, light settings) on 16 vCPUs (AMD EPYC), summing to 93 s.", "r²SCAN+U relaxation (18 atoms, 100 k-points, spin-polarised, 6 steps): 11 s on 16 vCPUs (AMD EPYC).", "r²SCAN+U single point with band energies, 3 runs (36 atoms, spin-polarised): from 20 s (32 k-points, bands at 14 k-points) to 72 s (96 k-points, bands at 61 k-points) on 16 vCPUs (AMD EPYC), summing to 2.4 min.", "r²SCAN+U+SOC single point with band energies (36 atoms, 32 k-points, bands at 14 k-points): 4.9 min on 16 vCPUs (AMD EPYC).", "The learned potential PET-OMat, first guess at the structure, which DFT may not use (18 atoms): 9 s on 4 vCPUs (AMD EPYC).", "r²SCAN+U single point, 7 runs: from 7 s (18 atoms, 75 k-points, light settings) to 30 s (36 atoms, 32 k-points, spin-polarised, light settings) on 4 vCPUs (AMD EPYC), summing to 1.8 min.", "r²SCAN+U single point, 5 runs (spin-polarised): from 9 s (18 atoms, 192 k-points) to 10 min (108 atoms, 45 k-points) on 16 vCPUs (AMD EPYC), summing to 12 min.", "r²SCAN+U relaxation, 2 runs (spin-polarised): 7 s (18 atoms, 75 k-points, 5 steps) and 7.4 min (108 atoms, 18 k-points, 6 steps) on 16 vCPUs (AMD EPYC).", "r²SCAN+U single point with band energies, 5 runs (spin-polarised): from 62 s (36 atoms, 96 k-points, bands at 15 k-points) to 19 min (108 atoms, 45 k-points, bands at 84 k-points) on 16 vCPUs (AMD EPYC), summing to 48 min.", "The learned potential PET-OMat, relaxations of the shaken end members, with the choice of their supercell (108 atoms): 34 s on 4 vCPUs (Intel Xeon).", "icet and the learned potential PET-OMat, search for a special quasirandom structure, and its relaxation to start DFT from (108 atoms): 33 s on 4 vCPUs (Intel Xeon).", "HSE06 single point with band energies (108 atoms, 8 k-points, bands at 3 k-points, spin-polarised): 12 min on 32 vCPUs (AMD EPYC).", "Together these used 27 vCPU-hours.", "Of these, the runs added for a random alloy's supercell (methods run: r²SCAN+U, a learned potential, HSE06) used 26 vCPU-hours.", "A calculation may also rest on runs that weren't added for it.", "Its runs, timed or not, include those on its pure end members."]}}